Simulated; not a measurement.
{"formula": "Pd9Al2Sb", "space_group": "P4/mmm", "property": "Bader charges", "method": {"name": "r²SCAN, with Bader's analysis of the density", "program": "our DFT code", "known_error": "In our tests on over 100 crystals, our DFT code's and VASP's mean charges of an element differed by 0.01 e in the median, and by about 0.3 e at most, in perchlorates, where our DFT code's match a calculation with all the electrons."}, "notes": ["Sites are numbered by element in the order of the structure's list, and are given only where an element's atoms differ by 0.05 e or more.", "A Bader charge is not an oxidation state: in a salt it's usually smaller, and in an alloy it also counts how the atoms share the space.", "Our own script averages the atoms' charges, and gives any maximum of the density on a bond between two like atoms of a non-metal or metalloid to those atoms.", "Electrons between the atoms, as in an electride, count as an atom's unless the density has a maximum there.", "The values leave out spin–orbit coupling."], "values": {"mean_charges_e": {"Pd": -0.46, "Al": 1.72, "Sb": 0.68}, "charges_of_unlike_sites_e": {"Pd1": -0.25, "Pd2": -0.65, "Pd3": -0.51, "Pd4": -0.39}, "mean_basin_volumes_Å3": {"Pd": 16.6, "Al": 7.5, "Sb": 16.7}}, "structure": {"cell": {"a": 3.927, "c": 11.73}, "sites": [["Pd", "1a", 0, 0, 0], ["Pd", "2e", 0, 0.5, 0.5], ["Pd", "2g", 0, 0, 0.3368], ["Pd", "4i", 0, 0.5, 0.1754], ["Al", "2h", 0.5, 0.5, 0.341], ["Sb", "1c", 0.5, 0.5, 0]], "relaxed_in": "r²SCAN", "starting_structure": "a calculated one from the Alexandria database"}, "ground_state": {"method": "r²SCAN", "program": "our DFT code", "energy_above_hull_meV_per_atom": 37, "magnetic_order": "none"}, "run_times": {"this_property": ["Our DFT code, r²SCAN single point with Bader charges (12 atoms, 486 k-points): 24 s on 4 vCPUs (AMD EPYC)."]}}